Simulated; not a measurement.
{"formula": "Ti3SiC2", "space_group": "P6_3/mmc", "property": "vacancy", "of": {"defect": "Ti vacancy", "site": ["Ti", "4f", "1/3", "2/3", 0.1349], "ends_as": "Si on Ti's site beside a vacancy of Si", "charge": 0}, "method": {"name": "r²SCAN supercell, relaxed in a fixed cell", "program": "dft", "known_error": "In 25 pure metals the vacancy's energy was 0.3 eV from the measured one on average and up to 1.1 eV off; no alloy or metallic compound was checked, and of magnetic compounds only two oxides, whose O vacancies were 0.3 and 0.9 eV too high."}, "notes": ["It is in a supercell of 108 atoms that repeats every 9.2 Å.", "In the compound the chemical potential of Ti is at most its element's, and wherever it is lower, the vacancy costs less by as much.", "An element's sites are numbered in the order in which the structure lists them."], "caution": "Some of these results are doubtful; see the notes after them.", "structure": {"cell": {"a": 3.067, "c": 17.68}, "sites": [["Ti", "2a", 0, 0, 0], ["Ti", "4f", "1/3", "2/3", 0.1349], ["Si", "2b", 0, 0, 0.25], ["C", "4f", "1/3", "2/3", 0.5725]], "relaxed_in": "r²SCAN", "starting_structure": "a measured one from the Crystallography Open Database"}, "values": {"formation_energy_with_its_atom_put_in_its_element_eV": 4.83, "the_same_with_no_atom_moved_eV": 5.66, "element_as": "ω-Ti (space group P6/mmm, lower in r²SCAN than its usual form)", "change_of_net_moment_muB": null}, "ground_state": {"method": "r²SCAN", "program": "dft", "energy_above_hull_meV_per_atom": 0, "magnetic_order": "none"}, "notes_on_the_results": {"notes": ["Of the sites that DFT relaxed, the cheapest is Ti2.", "Relaxing moves the nearest atoms: 3 C by 0.04 Å inwards on average. One Si atom moves into the empty site and leaves its own, so the defect is an antisite beside a vacancy of Si. The distances that shorten by 0.4 Å or more, to under 3.6 Å, are 1 C–Si from 4.73 to 1.89 Å, 2 Si–Ti from 5.38 to 2.74 Å, 2 C–Si from 3.60 to 1.92 Å, 1 Si–Ti from 4.42 to 2.80 Å, 2 Si–Ti from 5.11 to 3.04 Å, 2 Si–Ti from 4.08 to 3.07 Å and 2 more, which may include new bonds.", "A learned potential (PET-OMat) gave DFT its first guesses, and found no other low minimum by pushing the atoms around this vacancy. Two further starting structures for DFT had two opposite C inside the vacancy as a dimer, which published calculations find lowest in rock-salt carbides of Ti, Zr, Hf and V, though not of Nb or Ta (Smirnova et al., arXiv:2310.04841). Those gave no lower form. The potential also relaxed nearby atoms of other elements into the empty site. Only its lowest result was a further starting structure for DFT, with one Si moved in from 2.7 Å away. That led to the lowest form. A form with the site still empty could persist behind a barrier, which wasn't calculated. Such a starting structure might lower another site too. Such a search can miss a still lower form. Also relaxed: Ti2 from its first guess, 0.43 eV higher (its largest move is Si's 0.15 Å); Ti1 from its first guess, 2.73 eV higher (its largest move is C's 0.08 Å); Ti1 from a starting structure with a dimer, 6.04 eV higher (its largest move is C's 2.12 Å and its shortest new contact is C–C at 1.55 Å); Ti1 from a starting structure with a dimer, 6.21 eV higher. Part of that comparison is only on the relaxation's coarser k-points.", "It came out with a moment of 0.8 μB, which isn't settled, since r²SCAN gives false moments to some non-magnetic metals."]}, "run_times": {"this_property": ["The learned potential PET-OMat, relaxations of a supercell with a vacancy (107 atoms, 2 defect positions): 27 s on 16 vCPUs (Intel Xeon).", "r²SCAN relaxation in a fixed cell, 7 runs (18 k-points): from 70 s (107 atoms, 5 steps) to 5.0 min (107 atoms, 6 steps) on 16 vCPUs, summing to 16 min.", "r²SCAN single point, 16 runs: from 6 s (12 atoms, 1,764 k-points) to 9.1 min (107 atoms, 18 k-points, spin-polarised) on 16 vCPUs, summing to 49 min.", "r²SCAN single point (12 atoms, 162 k-points): 8 s on 4 vCPUs (AMD EPYC).", "r²SCAN single point (107 atoms, 196 k-points, spin-polarised): 24 min on 32 vCPUs (Intel Xeon).", "Together these used 30 vCPU-hours.", "Its runs, timed or not, include those on the perfect crystal, but not any shared ones behind its element's energy.", "Besides those, the learned potential PET-OMat, relaxations with an atom of another element moved into the empty site: 12 min on 16 vCPUs (Intel Xeon), for 64 vacancies at once."]}}